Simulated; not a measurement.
{"formula": "Na2LiIrH6", "space_group": "P-3m1", "property": "relaxed structure and formation energy", "method": {"name": "r²SCAN", "program": "dft", "known_error": "On compounds other than oxides and halides in our tests, it missed measured formation enthalpies by 0.06 eV per atom and volumes by 1.6% on average. Its competing phases and elements may have used any of our builds. Put on one zero, their energies agreed within 0.13 meV per atom in nine of ten, but about one magnetic run in fifty ended in another state."}, "notes": ["A learned potential took the relaxation's first steps, and DFT finished it. No distortion of lower symmetry was looked for, except any that an order of spins or orbitals brings, so the crystal may be unstable against one.", "The values with spin–orbit coupling rest on a further run, with no atom moved. All the others leave it out.", "The hull is built from a list of measured and predicted phases of these elements, in the same method. Most of those were relaxed by a learned potential and then loosely by DFT, which in a few left the potential's cell as it was.", "In our tests the cohesive energies of 22 transition metals missed by 0.4 eV per atom on average, and a compound carries its elements' errors in proportion.", "The formation energy leaves out zero-point energy, which matters with so much hydrogen.", "The formation energy is relative to bcc Na, bcc Li, fcc Ir and H₂ molecules.", "Our list of phases has no other structure of this formula, so none was compared.", "The gap in r²SCAN is typically 20 to 30% too narrow, by our tests.", "With spin–orbit coupling a gap in r²SCAN is usually too narrow, so it needn't be nearer the real one than the gap without."], "structure": {"cell": {"a": 5.199, "c": 4.993}, "sites": [["Na", "2d", "1/3", "2/3", 0.357], ["Li", "1a", 0, 0, 0], ["Ir", "1b", 0, 0, 0.5], ["H", "6i", 0.1496, 0.8504, 0.6986]], "relaxed_in": "r²SCAN", "before_relaxation": {"source": "a calculated one from the Alexandria database", "space_group": "P-3m1", "cell": {"a": 5.186, "c": 4.984}, "sites": [["Na", "2d", "1/3", "2/3", 0.3502], ["Li", "1a", 0, 0, 0], ["Ir", "1b", 0, 0, 0.5], ["H", "6i", 0.1513, 0.8487, 0.7009]]}}, "values": {"formation_energy_eV_per_atom": -0.497, "energy_above_hull_meV_per_atom": 0, "cohesive_energy_eV_per_atom": 2.98, "band_gap_eV": 3.61, "gap_is_direct": false, "least_direct_gap_eV": 3.66, "density_g_per_cm3": 3.57, "volume_Å3_per_atom": 11.69, "magnetic_order": "none", "formation_energy_with_spin_orbit_eV_per_atom": -0.495, "band_gap_with_spin_orbit_eV": 3.34, "least_direct_gap_with_spin_orbit_eV": 3.43, "dimensions_of_bonding": 3, "is_polar": false, "nearest_neighbours_Å": {"Ir–H": 1.67, "Li–H": 2.02, "Na–H": 2.38}, "neighbours": {"Na": "9 H (3 at 2.38 and 6 at 2.62 Å)", "Li": "6 H at 2.02 Å", "Ir": "6 H at 1.67 Å [IrH₆ octahedron]", "H": "1 Ir at 1.67 Å, 1 Li at 2.02 Å and 3 Na (1 at 2.38 and 2 at 2.62 Å)"}, "shortest_distances_of_other_pairs_Å": {"Li–Ir": 2.5, "Na–Ir": 3.09, "Na–Na": 3.32, "Na–Li": 3.49}, "lowest_mixture_of_other_formulas": [{"formula": "Na3IrH6", "space_group": "Pnma", "share_of_atoms": 0.667, "formation_energy_eV_per_atom": -0.468, "structure_is_from": "the Materials Project"}, {"formula": "Li3IrH6", "space_group": "Pnma", "share_of_atoms": 0.333, "formation_energy_eV_per_atom": -0.531, "structure_is_from": "the Materials Project"}], "energy_above_that_mixture_meV_per_atom": -7}, "notes_on_the_results": {"notes": ["Through its 9 H, Na shares faces with 3 Na and 3 Ir, edges with 3 Li, and corners with 6 Na and 3 Li. Through its 6 H, Li shares faces with 2 Ir, edges with 6 Na, and corners with 6 Na. Through its 6 H, Ir shares faces with 6 Na and 2 Li.", "The relaxed crystal is itself among the listed phases, one from Alexandria.", "No moments survive from a start with parallel spins.", "The band gap is indirect, from M to L. The least direct gap lies at L."]}, "run_times": {"relaxation_and_ground_state": ["The learned potential PET-MAD, first guess at the structure, which DFT may not use (10 atoms): 11 s on 4 vCPUs (AMD EPYC).", "r²SCAN single point, 3 runs (10 atoms): from 8 s (5×5×5 k-mesh, spin-polarised) to 9 s (4×4×4 k-mesh) on 4 vCPUs (Intel Xeon), summing to 26 s.", "r²SCAN relaxation (10 atoms, 5×5×5 k-mesh, 5 steps): 8 s on 4 vCPUs (Intel Xeon).", "r²SCAN single point with band energies, 3 runs (10 atoms, 5×5×5 k-mesh): from 5 s (bands at 40 k-points) to 6 s (bands at 11 k-points) on 4 vCPUs (Intel Xeon), summing to 17 s.", "r²SCAN+SOC single point with band energies (10 atoms, 4×4×4 k-mesh, bands at 11 k-points): 7 s on 4 vCPUs (Intel Xeon).", "r²SCAN+SOC single point with band energies (10 atoms, 4×4×4 k-mesh, with a search for the band edges over many further k-points): 4 s on 16 vCPUs (Intel Xeon).", "Together these used 5.7 vCPU-minutes."]}}